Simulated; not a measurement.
{"formula": "Bi2ZnS4", "space_group": "C2/m", "property": "electric field gradients and quadrupole couplings", "method": {"name": "r²SCAN", "program": "dft", "known_error": "In our tests on 74 crystals, 83 quadrupole couplings of various elements lay typically 10% from the measured ones, and within 25% four times in five, though small ones can be far off."}, "notes": ["The gradients are for atoms at rest. Vzz is the tensor's principal value of largest size. A coupling is the size of eQVzz/h, for the isotope's tabulated quadrupole moment Q (Stone, IAEA, INDC(NDS)-0833, 2021, and for Bi arXiv:2503.19488). A site's number counts its element's sites in the structure's order. The gradients are calculated with harder PAW data than usual, which can change the gradients at elements other than Bi by about a tenth.", "Spin–orbit coupling is left out, which can move the gradients at and beside Bi. In our tests it moved some heavy elements' by next to nothing, and Bi's in Bi₂Se₃ by over half.", "The remaining notes are on the crystal's structure and ground state.", "Without spin–orbit coupling, the gap in r²SCAN of a compound of Pb, Bi or Po can be far wider than the real one, as it is in PbTe and Bi₂Te₃.", "With spin–orbit coupling a gap in r²SCAN is usually too narrow, so it needn't be nearer the real one than the gap without."], "values": {"sites": {"Bi1": {"Vzz_1e21_V_per_m2": -13.6, "asymmetry": 0.26, "Vzz_axis": "at 15° to its shortest bond (to S)", "isotope": "209Bi", "quadrupole_coupling_size_MHz": 138, "highest_NQR_line_MHz": 22.9}, "Bi2": {"Vzz_1e21_V_per_m2": -33.7, "asymmetry": 0.08, "Vzz_axis": "towards a neighbouring S", "isotope": "209Bi", "quadrupole_coupling_size_MHz": 344, "highest_NQR_line_MHz": 57.2}, "Zn1": {"Vzz_1e21_V_per_m2": -11.9, "asymmetry": 0.03, "isotope": "67Zn", "quadrupole_coupling_size_MHz": 35.2, "highest_NQR_line_MHz": 10.5}, "Zn2": {"Vzz_1e21_V_per_m2": -10.3, "asymmetry": 0.04, "isotope": "67Zn", "quadrupole_coupling_size_MHz": 30.3, "highest_NQR_line_MHz": 9.08}, "S1": {"Vzz_1e21_V_per_m2": -2.01, "asymmetry": 0.56, "isotope": "33S", "quadrupole_coupling_size_MHz": 3.38, "highest_NQR_line_MHz": 1.78}, "S2": {"Vzz_1e21_V_per_m2": -2.74, "asymmetry": 0.05, "isotope": "33S", "quadrupole_coupling_size_MHz": 4.6, "highest_NQR_line_MHz": 2.3}, "S3": {"Vzz_1e21_V_per_m2": 5.8, "asymmetry": 0.13, "isotope": "33S", "quadrupole_coupling_size_MHz": 9.74, "highest_NQR_line_MHz": 4.88}, "S4": {"Vzz_1e21_V_per_m2": 2.97, "asymmetry": 0.36, "isotope": "33S", "quadrupole_coupling_size_MHz": 4.98, "highest_NQR_line_MHz": 2.54}}}, "structure": {"cell": {"a": 12.78, "b": 3.99, "c": 14.508, "beta": 115.72}, "sites": [["Bi", "4i", 0.2229, 0, 0.3714], ["Bi", "4i", 0.3514, 0, 0.136], ["Zn", "2a", 0, 0, 0], ["Zn", "2c", 0, 0, 0.5], ["S", "4i", 0.0097, 0, 0.1622], ["S", "4i", 0.153, 0, 0.6661], ["S", "4i", 0.335, 0, 0.9515], ["S", "4i", 0.3935, 0, 0.5573]], "relaxed_in": "r²SCAN", "starting_structure": "a calculated one from the Open Quantum Materials Database"}, "ground_state": {"method": "r²SCAN", "program": "dft", "energy_above_hull_meV_per_atom": 68, "magnetic_order": "none"}, "notes_on_the_results": {"notes": ["By Löwdin's projections, Bi1's p orbital along the axis of Vzz holds 0.74 electrons, and the two across it 0.72 each on average; Bi2's p orbital along the axis of Vzz holds 0.78 electrons, and the two across it 0.70 each on average. These counts move charge from anions to cations, so they compare only between sites with like neighbours, and to about 0.03 electron. In our tests an imbalance of under 0.2 electron followed the gradient poorly."]}, "run_times": {"this_property": ["r²SCAN single point with electric field gradients (14 atoms, 144 k-points, 800 eV cutoff): 24 s on 16 vCPUs (AMD EPYC).", "r²SCAN single point (14 atoms, 144 k-points): 11 s on 16 vCPUs (AMD EPYC).", "Together these used 9.3 vCPU-minutes."]}}